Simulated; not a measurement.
{"formula": "C14H14Cl2CoN4", "space_group": "P2_1", "property": "relaxed structure and formation energy", "method": {"name": "r²SCAN+rVV10", "program": "dft", "known_error": "On molecular and organic crystals with hydrogen in our tests, none with a Hubbard U, it put 14 formation energies 0.1 eV per atom below their measured enthalpies, and made volumes 5% too small, on average. Its competing phases and elements may have used one too. Put on one zero, their energies agreed within 0.13 meV per atom in nine of ten, but about one magnetic run in fifty ended in another state."}, "notes": ["The hull is built from a list of measured and predicted phases of these elements, in the same method. Most of those were relaxed by a learned potential and then loosely by DFT, which in a few left the potential's cell as it was.", "In our tests the cohesive energies of 22 transition metals missed by 0.4 eV per atom on average, and a compound carries its elements' errors in proportion.", "The formation energy leaves out zero-point energy, which matters with so much hydrogen.", "An organic compound can lie far above the hull and still keep, since its bonds change only over high barriers.", "The groups are judged by their atoms' distances, and leave out bonds to metals.", "A label such as C1 counts that element's sites, in the structure's order.", "The formation energy is relative to ferromagnetic fcc Co (lower in r²SCAN+rVV10 than its usual form), graphite, N₂ molecules, H₂ molecules and Cl₂ molecules.", "Our list of phases has no other structure of this formula, so none was compared.", "Without a U, the gap in r²SCAN+rVV10 of a compound with moments on an open d shell can be several times too narrow.", "r²SCAN+rVV10 can choose the wrong magnetic order, or give one to a crystal that really has none."], "caution": "Some of these results are doubtful; see the notes after them.", "structure": {"cell": {"a": 7.492, "b": 10.869, "c": 8.911, "beta": 96.43}, "sites": [["Co", "2a", 0.1891, -0.001, 0.2993], ["C", "2a", 0.0558, 0.281, 0.7535], ["C", "2a", 0.1438, 0.4798, 0.231], ["C", "2a", 0.1454, 0.5552, 0.964], ["C", "2a", 0.1958, 0.4912, 0.3849], ["C", "2a", 0.1999, 0.2376, 0.8518], ["C", "2a", 0.2094, 0.5614, 0.1297], ["C", "2a", 0.2484, 0.3352, 0.9471], ["C", "2a", 0.2566, 0.9608, 0.6284], ["C", "2a", 0.3112, 0.5847, 0.4392], ["C", "2a", 0.3265, 0.6548, 0.1847], ["C", "2a", 0.3559, 0.8958, 0.7439], ["C", "2a", 0.3764, 0.6676, 0.3392], ["C", "2a", 0.4626, 0.8172, 0.6705], ["C", "2a", 0.4983, 0.7708, 0.3997], ["N", "2a", 0.0172, 0.3974, 0.7875], ["N", "2a", 0.1368, 0.4293, 0.9069], ["N", "2a", 0.2975, 0.924, 0.493], ["N", "2a", 0.4253, 0.8364, 0.5213], ["H", "2a", 0.0223, 0.7353, 0.3394], ["H", "2a", 0.0093, 0.5928, 0.9423], ["H", "2a", 0.053, 0.4063, 0.1907], ["H", "2a", 0.145, 0.4264, 0.4624], ["H", "2a", 0.1584, 0.0326, 0.6335], ["H", "2a", 0.2319, 0.6093, 0.8981], ["H", "2a", 0.2613, 0.1479, 0.8562], ["H", "2a", 0.3489, 0.5937, 0.5599], ["H", "2a", 0.3522, 0.9069, 0.8638], ["H", "2a", 0.3526, 0.3447, 0.0397], ["H", "2a", 0.3764, 0.7199, 0.1067], ["H", "2a", 0.3706, 0.2359, 0.5523], ["H", "2a", 0.4373, 0.2501, 0.2882], ["H", "2a", 0.4809, 0.3371, 0.6885], ["Cl", "2a", 0.0796, 0.1785, 0.3686], ["Cl", "2a", 0.3936, 0.024, 0.137]], "relaxed_in": "r²SCAN+rVV10", "before_relaxation": {"source": "a measured one from the Crystallography Open Database", "space_group": "P2_1", "cell": {"a": 7.701, "b": 10.977, "c": 8.943, "beta": 97.15}, "sites": [["Co", "2a", 0.1901, 0, 0.298], ["C", "2a", 0.0554, 0.2844, 0.7541], ["C", "2a", 0.1446, 0.4813, 0.2305], ["C", "2a", 0.1453, 0.5567, 0.9628], ["C", "2a", 0.196, 0.4918, 0.3846], ["C", "2a", 0.2, 0.2423, 0.8505], ["C", "2a", 0.2088, 0.5619, 0.1299], ["C", "2a", 0.2488, 0.3392, 0.9441], ["C", "2a", 0.2582, 0.9587, 0.628], ["C", "2a", 0.3089, 0.5848, 0.4394], ["C", "2a", 0.3235, 0.6543, 0.1858], ["C", "2a", 0.3571, 0.894, 0.7441], ["C", "2a", 0.3722, 0.6671, 0.3413], ["C", "2a", 0.4603, 0.817, 0.6715], ["C", "2a", 0.4924, 0.77, 0.4012], ["N", "2a", 0.0169, 0.399, 0.7883], ["N", "2a", 0.138, 0.4316, 0.9058], ["N", "2a", 0.2969, 0.9215, 0.4932], ["N", "2a", 0.4224, 0.8353, 0.5224], ["H", "2a", 0.0153, 0.7316, 0.3355], ["H", "2a", 0.0166, 0.5969, 0.9423], ["H", "2a", 0.0544, 0.4103, 0.1884], ["H", "2a", 0.1484, 0.4277, 0.4616], ["H", "2a", 0.164, 0.0286, 0.6448], ["H", "2a", 0.2322, 0.6095, 0.9024], ["H", "2a", 0.26, 0.1534, 0.8514], ["H", "2a", 0.3477, 0.5932, 0.5592], ["H", "2a", 0.3531, 0.9027, 0.8639], ["H", "2a", 0.3574, 0.3407, 0.0329], ["H", "2a", 0.3751, 0.7164, 0.1087], ["H", "2a", 0.3805, 0.2335, 0.5575], ["H", "2a", 0.445, 0.253, 0.275], ["H", "2a", 0.4915, 0.3326, 0.6892], ["Cl", "2a", 0.0858, 0.1782, 0.3709], ["Cl", "2a", 0.3902, 0.0219, 0.1371]]}}, "values": {"formation_energy_eV_per_atom": -0.092, "energy_above_hull_meV_per_atom": 234, "cohesive_energy_eV_per_atom": 4.88, "band_gap_eV": 2.08, "gap_is_direct": true, "least_direct_gap_eV": 2.08, "density_g_per_cm3": 1.7, "volume_Å3_per_atom": 10.3, "magnetic_order": "ferromagnetic", "kind_of_order_is_decided_in_this_method": false, "net_moment_μB_per_formula_unit": 3.0, "covalent_groups_of_non_metals_per_formula_unit": {"C14H14N4": 1}, "dimensions_of_bonding": 1, "is_polar": true, "nearest_neighbours_Å": {"C–H": 1.08, "C–N": 1.34, "C–C": 1.38, "Co–N": 1.98, "Co–Cl": 2.23}, "neighbours": {"Co": "2 N at 1.98 and 2.00 Å (109° apart) and 2 Cl at 2.23 and 2.24 Å [CoN₂Cl₂ tetrahedron, angles 104 to 112°]", "C1, C7, C8 and C13": "1 H at 1.08 Å, 1 N at 1.34 Å and 1 C at 1.38 to 1.39 Å (N–C–C 108 to 111°)", "C2, C4, C5, C9, C10 and C11": "1 H at 1.08 to 1.09 Å and 2 C at 1.38 to 1.39 Å (C–C–C 105 to 121°)", "C3 and C14": "2 H at 1.09 to 1.10 Å (108° apart), 1 N at 1.45 to 1.46 Å and 1 C at 1.50 to 1.51 Å (N–C–C 112°)", "C6 and C12": "3 C at 1.39 to 1.51 Å", "N1 and N3": "1 C at 1.34 Å, 1 N at 1.35 to 1.36 Å (C–N–N 106°) and 1 Co at 1.98 to 2.00 Å", "N2 and N4": "2 C at 1.34 to 1.46 Å and 1 N at 1.35 to 1.36 Å", "H1, H2, H3, H4, H5, H6, H7, H8, H9, H10, H11, H12, H13 and H14": "1 C at 1.08 to 1.10 Å", "Cl1 and Cl2": "1 Co at 2.23 to 2.24 Å"}, "lowest_mixture_of_other_formulas": [{"formula": "C", "share_of_atoms": 0.4}, {"formula": "NH4Cl", "space_group": "P-43m", "share_of_atoms": 0.343, "formation_energy_eV_per_atom": -0.706, "structure_is_from": "the Materials Project"}, {"formula": "NH3", "space_group": "P2_13", "share_of_atoms": 0.229, "formation_energy_eV_per_atom": -0.365, "structure_is_from": "the Materials Project"}, {"formula": "Co", "share_of_atoms": 0.029}], "energy_above_that_mixture_meV_per_atom": 234}, "measured": ["Measured at 100 K: a = 7.701 Å, b = 10.977 Å, c = 8.943 Å and β = 97.15° (Balamurugan and Mukherjee, CrystEngComm, 2005; COD 7203778). The relaxed volume is 3.9% smaller. In the measured cell, the relaxed fractional coordinates put every atom but H within 0.06 Å of its measured place, and every H within 0.15 Å. A measured place of H is often rough, above all where it was found with X-rays, which hardly see H and put it too near the atom that it is bonded to."], "notes_on_the_results": {"notes": ["DFT reaches this structure both by itself and after a learned potential has taken the relaxation's first steps. No distortion of lower symmetry was looked for, except any that an order of spins or orbitals brings, so the crystal may be unstable against one.", "The strongest bonds, judged by their lengths, form chains, and the shortest contact between those is H–H at 2.38 Å. Between atoms other than H it is C–C at 3.26 Å.", "The magnetic order is undecided, since the lowest states are too close to rank with confidence. The spins lie 7.3 Å or more apart and hardly couple, so they would be paramagnetic at all but the lowest temperatures.", "The band gap is direct, at the zone-boundary point k = (0, 0, 0.5). Both edges of the gap belong to the minority spin. Here k is in the reciprocal axes of the conventional cell."]}, "run_times": {"relaxation_and_ground_state": ["The learned potential PET-OMat, first guess at the structure, which DFT may not use (70 atoms): 27 s on 4 vCPUs (Intel Xeon).", "r²SCAN+rVV10 single point, 18 runs: from 13 s (70 atoms, 12 k-points, light settings) to 33 s (140 atoms, 6 k-points, spin-polarised, light settings) on 16 vCPUs, summing to 7.1 min.", "r²SCAN+rVV10 relaxation, 5 runs (70 atoms, spin-polarised): from 44 s (16 k-points, 2 steps) to 2.7 min (12 k-points, 16 steps) on 16 vCPUs (AMD EPYC), summing to 7.5 min.", "r²SCAN+rVV10 single point with band energies, 2 runs (70 atoms, 60 k-points, spin-polarised): 89 s (bands at 17 k-points) and 2.6 min (bands at 70 k-points) on 16 vCPUs (AMD EPYC).", "Together these used 5.0 vCPU-hours."]}}